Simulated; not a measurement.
{"formula": "Au5CdAl2", "space_group": "Immm", "property": "electric field gradients and quadrupole couplings", "method": {"name": "r²SCAN", "program": "dft", "known_error": "These runs use's own PAW data, which differ from the ground state's."}, "notes": ["The gradients are for atoms at rest. Vzz is the tensor's principal value of largest size. A coupling is the size of eQVzz/h, for the isotope's tabulated quadrupole moment Q (Stone, IAEA, INDC(NDS)-0833, 2021). A site's number counts its element's sites in the structure's order.", "Spin–orbit coupling is left out, which can move the gradients at and beside Au. In our tests it moved some heavy elements' by next to nothing, and Bi's in Bi₂Se₃ by over half."], "caution": "Some of these results are doubtful; see the notes after them.", "structure": {"cell": {"a": 4.006, "b": 5.654, "c": 13.064}, "sites": [["Au", "2a", 0, 0, 0], ["Au", "8l", 0, 0.25, 0.3709], ["Cd", "2d", 0.5, 0, 0.5], ["Al", "4i", 0, 0, 0.2084]], "relaxed_in": "r²SCAN", "starting_structure": "a calculated one from the Alexandria database"}, "values": {"sites": {"Au1": {"Vzz_1e21_V_per_m2": 4.45, "asymmetry": 0.18, "Vzz_axis": "along a", "isotope": "197Au", "quadrupole_coupling_size_MHz": 58.9, "highest_NQR_line_MHz": 29.6}, "Au2": {"Vzz_1e21_V_per_m2": -20.6, "asymmetry": 0.09, "Vzz_axis": "towards a neighbouring Au", "isotope": "197Au", "quadrupole_coupling_size_MHz": 272, "highest_NQR_line_MHz": 136}, "Cd": {"Vzz_1e21_V_per_m2": -7.36, "asymmetry": 0.74}, "Al": {"Vzz_1e21_V_per_m2": -2.23, "asymmetry": 0.05, "isotope": "27Al", "quadrupole_coupling_size_MHz": 7.91, "highest_NQR_line_MHz": 2.37}}}, "ground_state": {"method": "r²SCAN", "program": "dft", "energy_above_hull_meV_per_atom": 8, "magnetic_order": "none"}, "notes_on_the_results": {"notes": ["At Au1, a coarser mesh of k-points changes the gradient by 10%.", "By Löwdin's projections in the DFT code, Au1's d orbitals hold 9.73 electrons, and dxy + dx²−y² − (dxz + dyz)/2 − dz² is −0.05, with z along the axis of Vzz; Au2's d orbitals hold 9.68 electrons, and dxy + dx²−y² − (dxz + dyz)/2 − dz² is +0.02, with z along the axis of Vzz. These counts move charge from anions to cations, so they compare only between sites with like neighbours, and to about 0.03 electron. A positive imbalance makes Vzz more positive, but uneven p orbitals, which aren't counted, often outweigh it.", "The gradient at Au1 and Au2 is less sure than the known error says. Those of linear gold(I) were 11 to 38% too small, and those of square-planar gold(III) up to 1.9 mm/s off, most of all where the measured one is near zero.", "At Cd and Al, a coarser mesh of k-points may change the gradient by up to a quarter, or by 0.04 × 10²¹ V/m² where it is small."]}, "run_times": {"this_property": ["r²SCAN single point with electric field gradients (8 atoms, 3,000 k-points): 75 s on 4 vCPUs (Intel Xeon).", "r²SCAN single point with electric field gradients on a coarser k-mesh as a check (8 atoms, 1,296 k-points): 73 s on 4 vCPUs (Intel Xeon).", "r²SCAN single point (8 atoms, 576 k-points): 13 s on 4 vCPUs (AMD EPYC).", "Together these used 11 vCPU-minutes."]}}